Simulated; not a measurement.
{"fragment": "BF2", "formula": "BF2", "face": "Rh(100)", "about": "Part of a network of reactions for the thermal atomic layer deposition of Rh on itself. The slab was cut from the crystal at rev-vdW-DF2's lattice (a = 3.811 Å), and is 7.6 Å thick, with its lowest 60% of atoms held. In rev-vdW-DF2 its surface energy is 14% above that of the lowest face that was tried, (111). In rev-vdW-DF2's tests of this slab with Cl, CO and an adatom, a finer k-mesh than the energies' moved an energy of adsorption by up to 0.01 eV (0.6%), a wider cell (where the site was the same) by 0.007 eV (0.4%), and more held layers by 0.02 eV (1.1%), where the percentages are of those energies' mean size.", "method": "Plane-wave PAW DFT. rev-vdW-DF2 made the structures and vibrations, from starts that learned potentials proposed, and r²SCAN+rVV10, optB88-vdW and RPBE are single points on those structures. optB88-vdW is close kin to rev-vdW-DF2, so their agreement shows little, and RPBE has no dispersion, so it binds large fragments too weakly. A star marks what is adsorbed. Each fragment is alone in its cell on a clean face, where a film that grows is crowded and rough. Energies are electronic, with no zero-point energy unless they say so. The slab is Rh80, with its lowest 48 atoms held, in a cell of 1.16 nm² by 22.5 Å, with a dipole correction. Its k-mesh is 2×2 shifted for structures and 3×3 for energies, which are extrapolated from a Gaussian smearing of 0.2 eV. Each energy had a search for lower electronic states. rev-vdW-DF2's also tested for a magnet, and the other methods have spin only where it found one. Free molecules and solids were relaxed in rev-vdW-DF2 too, in cells and meshes of their own, and each method has one cutoff for them and the slab. Atoms count as bonded within 1.22 times the sum of their covalent radii plus 0.1 Å, and hollows of different stacking aren't told apart. Wavenumbers are with the slab held still, so by the reduced mass the stretch of a bond to one of its atoms is too low, by up to about half where that atom is much the lighter.", "search": "The learned potential PET-MAD relaxed 112 starts, which were made by docking it at random sites. It then tried 64 changes to the lowest. Another learned potential relaxed 144 more starts. DFT relaxed 5 of the proposed structures.", "known_errors": ["Against 9 binding energies of H, O and small molecules on Ru, Rh and Ir, derived from measurements, the mean absolute error was 0.33 eV (29% of the mean size) in rev-vdW-DF2, 0.49 (43%) in r²SCAN+rVV10, 0.33 (29%) in optB88-vdW and 0.29 (25%) in RPBE. In rev-vdW-DF2, all of them were too strong. RPBE's error is mostly that of NH₃ and two alkanes, which it binds too weakly or not at all. In rev-vdW-DF2, 7 differences between them of over 0.2 eV (0.61 on average) were 25% off, and 100% had the right sign. So rev-vdW-DF2 missed our pass mark (0.2 eV and 25%, with differences under 50% off and 85% right in sign). Trends between faces are barely tested. No measured case had a halogen, a precursor or a large ligand, or was on Mo or a compound.", "A random 75 early fragments were searched again, about three times as hard and from another seed. In rev-vdW-DF2 that found a state over 0.1 eV lower (3% of a mean formation energy) in 6 of them, by at most 0.8 eV. The larger ones among them had had about 50 to 65 starts on PET-MAD, where later ones have 112."], "formation_energy_eV": {"reaction": "2 HF(g) + BH3(g) → BF2* + 2.5 H2(g)", "rev-vdW-DF2": -3.68, "r²SCAN+rVV10": -3.94, "optB88-vdW": -3.72, "RPBE": -2.98, "range": "0.96 eV, 27% of their mean size (0.26 eV without RPBE)", "signs": "agree"}, "in_rev-vdW-DF2": {"bonded": "B to 2 Rh", "bonds_to_the_slab_Å": {"B2–Rh(s)": [2.22, 2.22]}, "own_bonds_Å": {"F1–B2": 1.35, "B2–F3": 1.35}, "bader_charge_e": -0.09, "bader_charges_e": {"F1": -0.84, "B2": 1.59, "F3": -0.84}, "work_function_eV": {"clean": 5.37, "with_it": 5.72}, "d_band_centre_of_the_bonded_atoms_when_clean_eV": -1.69, "largest_move_of_a_slab_atom_Å": 0.04, "wavenumbers_cm-1": "35 78 79 196 208 270 529 1012 1171", "structure_Å": "F1 0.00 0.00 2.54; B2 0.00 1.14 1.81; F3 0.00 2.27 2.54; Rh(s) -1.31 1.14 0.02; Rh(s) 1.32 1.14 0.02"}, "run_times": ["a search for a fragment's poses with the learned potential PET-MAD (83 atoms): 395 s on 16 vCPUs (AMD EPYC).", "relaxations with a learned potential, and not DFT (83 atoms): 10 s on one shared H100.", "rev-vdW-DF2 relaxation of a slab, 6 runs (80 to 83 atoms): 67 to 440 s each on 16 vCPUs (AMD EPYC, Intel Xeon).", "rev-vdW-DF2 single point on a slab, with a search for lower electronic states, 3 runs (80 to 83 atoms): 26 to 1,151 s each on 16 vCPUs (AMD EPYC, Intel Xeon).", "r²SCAN+rVV10 single point on a slab, with a search for lower electronic states, 2 runs (80 to 83 atoms): 170 to 309 s each on 16 vCPUs (AMD EPYC, Intel Xeon).", "optB88-vdW single point on a slab, with a search for lower electronic states, 2 runs (80 to 83 atoms): 89 to 98 s each on 16 vCPUs (AMD EPYC, Intel Xeon).", "RPBE single point on a slab, with a search for lower electronic states, 2 runs (80 to 83 atoms): 41 to 78 s each on 16 vCPUs (Intel Xeon).", "rev-vdW-DF2 force constants of an adsorbate by finite differences in the DFT code (83 atoms): 330 s on 16 vCPUs (AMD EPYC)."]}